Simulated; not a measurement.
{"formula": "CuFe2O4", "space_group": "Imma", "property": "infrared spectrum", "method": {"name": "r²SCAN+U (U = 2.5 eV on Fe), from the harmonic vibrations at Γ and the Born charges, with those charges from Berry phases, and with the electronic permittivity in HSE06", "program": "dft", "known_error": "In our tests of r²SCAN on 200 measured infrared and Raman lines of 41 crystals, half of the frequencies were within 1.6% and nine in ten within 7%, soft ones worst, but no intensity was compared with a measurement; none of those tests was on a magnet."}, "notes": ["In our tests HSE06's electronic permittivity was 5% below the measured one in MnO, and 7 to 25% below PBEsol+U's in four oxides.", "By symmetry, the optical modes are 5Ag + 2B1g + 4B2g + 4B3g, seen in Raman spectra alone; 8B1u + 6B2u + 6B3u, seen in infrared spectra alone; and 4Au, seen in neither.", "Only a few kinds of bond are examined in naming a mode's motion, so it may also stretch others.", "The lines are at their harmonic, transverse frequencies. Stability away from Γ wasn't calculated. Intensities are areas, averaged over directions and for a mole of the formula as it's written. A relative one has the largest as 100, and is null where symmetry forbids the line. Brackets give the direction of the field that is absorbed. Only the main shares of the kinetic energy are given.", "The remaining notes are on the crystal's structure and ground state.", "r²SCAN binds monovalent Cu in oxides too weakly against divalent Cu and the metal, by about 0.1 eV for each Cu atom in our test against measurement. So it makes Cu₂O unstable against CuO and Cu, though the real one is stable.", "r²SCAN+U can choose the wrong magnetic order, or give one to a crystal that really has none."], "caution": "Some of these results are doubtful; see the notes after them.", "structure": {"cell": {"a": 5.76, "b": 5.819, "c": 8.852}, "sites": [["Cu", "4c", 0.25, 0.25, 0.25], ["Fe", "4a", 0, 0, 0], ["Fe", "4e", 0, 0.25, 0.6403], ["O", "8h", 0, 0.0194, 0.2352], ["O", "8i", 0.2361, 0.25, 0.9834]], "relaxed_in": "r²SCAN+U (U = 2.5 eV on Fe)", "starting_structure": "a calculated one from the Open Quantum Materials Database"}, "values": {"infrared_active_lines": 20, "strongest_line_cm-1": 550, "its_intensity_km_per_mol": 1284, "total_intensity_km_per_mol": 5953, "highest_polar_longitudinal_frequency_cm-1": 719, "lines": [{"frequency_cm-1": 110, "symmetry": "B3u (∥ a)", "relative_intensity": 0, "raman_active": false, "kinetic_energy": "Cu 79%, Fe 16%"}, {"frequency_cm-1": 137, "symmetry": "B2u (∥ b)", "relative_intensity": 0, "raman_active": false, "kinetic_energy": "Fe 73%, Cu 20%"}, {"frequency_cm-1": 153, "symmetry": "B3u (∥ a)", "relative_intensity": 0, "raman_active": false, "kinetic_energy": "Cu 59%, Fe 25%, O 15%"}, {"frequency_cm-1": 155, "symmetry": "B2u (∥ b)", "relative_intensity": 0, "raman_active": false, "kinetic_energy": "Fe 81%"}, {"frequency_cm-1": 157, "symmetry": "Au", "relative_intensity": null, "raman_active": false, "kinetic_energy": "Fe 73%, Cu 19%"}, {"frequency_cm-1": 164, "symmetry": "B1u (∥ c)", "relative_intensity": 0, "raman_active": false, "kinetic_energy": "Cu 68%, Fe 26%"}, {"frequency_cm-1": 181, "symmetry": "Ag", "relative_intensity": null, "raman_active": true, "kinetic_energy": "Fe 64%, O 36%"}, {"frequency_cm-1": 200, "symmetry": "B3g", "relative_intensity": null, "raman_active": true, "kinetic_energy": "Fe 78%, O 22%"}, {"frequency_cm-1": 210, "symmetry": "B1u (∥ c)", "relative_intensity": 2, "raman_active": false, "kinetic_energy": "Fe 64%, Cu 29%"}, {"frequency_cm-1": 212, "symmetry": "Au", "relative_intensity": null, "raman_active": false, "kinetic_energy": "Cu 72%, Fe 23%"}, {"frequency_cm-1": 213, "symmetry": "B2g", "relative_intensity": null, "raman_active": true, "kinetic_energy": "Fe 58%, O 42%"}, {"frequency_cm-1": 249, "symmetry": "B3u (∥ a)", "relative_intensity": 4, "raman_active": false, "kinetic_energy": "O 74%, Fe 16%", "motion": "stretches Cu–O"}, {"frequency_cm-1": 264, "symmetry": "B2g", "relative_intensity": null, "raman_active": true, "kinetic_energy": "O 79%, Fe 21%"}, {"frequency_cm-1": 275, "symmetry": "B1u (∥ c)", "relative_intensity": 67, "raman_active": false, "kinetic_energy": "O 64%, Fe 32%"}, {"frequency_cm-1": 303, "symmetry": "B1g", "relative_intensity": null, "raman_active": true, "kinetic_energy": "O 100%", "motion": "stretches Cu–O"}, {"frequency_cm-1": 308, "symmetry": "B3g", "relative_intensity": null, "raman_active": true, "kinetic_energy": "O 100%"}, {"frequency_cm-1": 311, "symmetry": "B2u (∥ b)", "relative_intensity": 10, "raman_active": false, "kinetic_energy": "Fe 51%, Cu 30%, O 19%"}, {"frequency_cm-1": 313, "symmetry": "Ag", "relative_intensity": null, "raman_active": true, "kinetic_energy": "O 90%"}, {"frequency_cm-1": 329, "symmetry": "B1u (∥ c)", "relative_intensity": 1, "raman_active": false, "kinetic_energy": "Cu 64%, Fe 27%"}, {"frequency_cm-1": 333, "symmetry": "B1g", "relative_intensity": null, "raman_active": true, "kinetic_energy": "O 100%", "motion": "stretches Fe–O"}, {"frequency_cm-1": 342, "symmetry": "B2u (∥ b)", "relative_intensity": 95, "raman_active": false, "kinetic_energy": "O 65%, Fe 34%", "motion": "stretches Fe–O"}, {"frequency_cm-1": 375, "symmetry": "B3u (∥ a)", "relative_intensity": 10, "raman_active": false, "kinetic_energy": "Fe 77%, O 21%"}, {"frequency_cm-1": 395, "symmetry": "B2u (∥ b)", "relative_intensity": 2, "raman_active": false, "kinetic_energy": "O 83%", "motion": "stretches Fe–O"}, {"frequency_cm-1": 397, "symmetry": "B1u (∥ c)", "relative_intensity": 6, "raman_active": false, "kinetic_energy": "Fe 91%"}, {"frequency_cm-1": 405, "symmetry": "Au", "relative_intensity": null, "raman_active": false, "kinetic_energy": "O 91%", "motion": "stretches Fe–O"}, {"frequency_cm-1": 431, "symmetry": "Ag", "relative_intensity": null, "raman_active": true, "kinetic_energy": "O 81%, Fe 19%", "motion": "stretches Fe–O"}, {"frequency_cm-1": 439, "symmetry": "B3u (∥ a)", "relative_intensity": 51, "raman_active": false, "kinetic_energy": "O 75%, Cu 23%", "motion": "stretches Cu–O"}, {"frequency_cm-1": 459, "symmetry": "B1u (∥ c)", "relative_intensity": 11, "raman_active": false, "kinetic_energy": "O 96%"}, {"frequency_cm-1": 467, "symmetry": "B3g", "relative_intensity": null, "raman_active": true, "kinetic_energy": "O 81%, Fe 19%", "motion": "stretches Fe–O"}, {"frequency_cm-1": 494, "symmetry": "B2g", "relative_intensity": null, "raman_active": true, "kinetic_energy": "O 93%", "motion": "stretches Cu–O"}, {"frequency_cm-1": 500, "symmetry": "Au", "relative_intensity": null, "raman_active": false, "kinetic_energy": "O 96%", "motion": "stretches Cu–O"}, {"frequency_cm-1": 537, "symmetry": "B2u (∥ b)", "relative_intensity": 57, "raman_active": false, "kinetic_energy": "O 85%", "motion": "stretches Fe–O and Cu–O"}, {"frequency_cm-1": 547, "symmetry": "B3g", "relative_intensity": null, "raman_active": true, "kinetic_energy": "O 98%", "motion": "stretches Fe–O"}, {"frequency_cm-1": 550, "symmetry": "B3u (∥ a)", "relative_intensity": 100, "raman_active": false, "kinetic_energy": "O 82%, Fe 17%", "motion": "stretches Fe–O"}, {"frequency_cm-1": 563, "symmetry": "B2g", "relative_intensity": null, "raman_active": true, "kinetic_energy": "O 86%", "motion": "stretches Fe–O"}, {"frequency_cm-1": 563, "symmetry": "B1u (∥ c)", "relative_intensity": 40, "raman_active": false, "kinetic_energy": "O 89%", "motion": "stretches Fe–O"}, {"frequency_cm-1": 603, "symmetry": "Ag", "relative_intensity": null, "raman_active": true, "kinetic_energy": "O 94%", "motion": "stretches Fe–O"}, {"frequency_cm-1": 680, "symmetry": "B1u (∥ c)", "relative_intensity": 4, "raman_active": false, "kinetic_energy": "O 97%", "motion": "stretches Fe–O"}, {"frequency_cm-1": 698, "symmetry": "Ag", "relative_intensity": null, "raman_active": true, "kinetic_energy": "O 99%", "motion": "stretches Fe–O"}]}, "ground_state": {"method": "r²SCAN+U", "program": "dft", "energy_above_hull_meV_per_atom": 35, "magnetic_order": "ferrimagnetic"}, "notes_on_the_results": {"notes": ["The second strongest line, at 342 cm⁻¹, is 95% as strong as the strongest, so a small error could make them change places.", "The Born charges, as means over directions and each element's atoms, are 1.93 for Cu, 3.67 for Fe and −2.32 for O. A line's dipole needn't follow from the mean Born charges, since their principal values run from 1.42 to 2.44 for Cu, from 3.18 to 4.60 for Fe and from −3.57 to −1.54 for O.", "The remaining notes are on the crystal's structure and ground state.", "The crystal has moments on Cu, which has no U, and in our tests on such compounds the gap in r²SCAN+U was typically a third of HSE06's."]}, "run_times": {"this_property": ["r²SCAN+U finite-difference Γ-point phonons with their ground state (14 atoms, 144 k-points, spin-polarised): 1.8 min on 16 vCPUs (AMD EPYC).", "r²SCAN+U single point with Berry-phase polarisation, 16 runs (14 atoms, 7×7×7 k-mesh, spin-polarised): 16 to 50 s each on 16 vCPUs (AMD EPYC), summing to 8.5 min.", "HSE06 single point (14 atoms, 72 k-points, spin-polarised): 33 s on 16 vCPUs (AMD EPYC).", "HSE06 DFPT permittivity and Born charges with their ground state (14 atoms, 72 k-points, further k-points of its own for the field's response, spin-polarised): 2.6 min on 32 vCPUs (AMD EPYC).", "Together these used 4.3 vCPU-hours."]}}